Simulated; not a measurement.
{"formula": "CoAu3Zn4", "space_group": "P4/mmm", "property": "orbital make-up of the electronic states", "method": {"name": "r²SCAN, with Löwdin's projections of the states", "program": "our DFT code", "known_error": "In our tests on 61 crystals, our DFT code and VASP agreed within 0.05 eV on a centre and 1 point on a share nine times in ten, but another choice of orbitals often changes a share by 10 to 60% of itself, and typically moves a centre by 0.1 eV, or by 0.3 for an early metal's d and 0.7 for a metal's p."}, "notes": ["Our DFT code projects the states on free atoms' orbitals, made orthogonal by Löwdin's method, and our own script averages over energy, so counts and shares are approximate.", "A shell's centre is the mean energy of the middle 80% of its filled states, over all its element's atoms, and its marks are the means around their 10% and 90% points. Its count includes its share of the bonds, so a formally empty shell has one too.", "In our tests against measurement (in arXiv:1505.05245 and arXiv:2007.11150), r²SCAN put the d states of Zn and Cd 1.6 to 3.2 eV too high.", "Energies are from the Fermi level, and states are counted down to −12 eV, or −17 for Zn 3d. A shell may have gaps between its marks, so its centre is a mean and needn't be a level. Weight in a distant band can pull a mark far out, and the centre too.", "Densities of states are of both spins, and are converged to about 5%, except beside narrow peaks and in dips. Those at the Fermi level are averaged over about 0.1 eV, so beside a steep edge they take in its tail.", "These states are calculated without spin–orbit coupling, which would split Au 5d.", "The remaining notes are on the crystal's structure and ground state.", "r²SCAN puts the magnetic metals Cr, Fe and Co too low in energy beside many of their compounds, so one that has been made can seem unstable, most of all where that element is among its competing phases.", "r²SCAN can give a metal moments that are too large, or that the real one lacks, and can choose the wrong order."], "caution": "Some of these results are doubtful; see the notes after them.", "structure": {"cell": {"a": 3.058, "c": 12.616}, "sites": [["Co", "1a", 0, 0, 0], ["Au", "1b", 0, 0, 0.5], ["Au", "2g", 0, 0, 0.2353], ["Zn", "2h", 0.5, 0.5, 0.1045], ["Zn", "2h", 0.5, 0.5, 0.3678]], "relaxed_in": "r²SCAN", "starting_structure": "a calculated one from the Alexandria database"}, "values": {"filled_shells": {"Co 3d": {"electrons_per_atom": 8.0, "centre_eV": -2.18, "lower_mark_eV": -4.0, "upper_mark_eV": -0.8}, "Au 5d": {"electrons_per_atom": 9.8, "centre_eV": -5.14, "lower_mark_eV": -7.2, "upper_mark_eV": -3.7}, "Zn 3d": {"electrons_per_atom": 10.0, "centre_eV": -7.75, "lower_mark_eV": -8.2, "upper_mark_eV": -6.7}}, "states_at_the_fermi_level_per_eV_per_atom": 0.26, "mean_states_per_eV_per_atom_in_ranges_from_the_fermi_level": {"−1.5 to 0 eV": 0.46, "−0.3 to 0 eV": 0.29, "0 to 0.3 eV": 0.23, "0 to 1.5 eV": 0.29}, "shares_at_the_fermi_level_percent": {"Co 3d": 23, "Au 5d": 8, "Zn 3d": 1, "the rest": 68}, "states_at_the_fermi_level_per_eV_per_atom_of_its_element": {"Co 3d": 0.47, "Au 5d": 0.056, "Zn 3d": 0.007}}, "ground_state": {"method": "r²SCAN", "program": "our DFT code", "energy_above_hull_meV_per_atom": 39, "magnetic_order": "antiferromagnetic"}, "notes_on_the_results": {"notes": ["Within 1.5 eV of the Fermi level the density of states, per eV and atom and averaged over about 0.1 eV, is highest (0.96) at −1.45 eV. It stays above half of that from −1.73 to −1.12 eV, which reaches beyond those 1.5 eV. Within 1.5 eV of the Fermi level it is lowest (0.22) at +0.15 eV.", "The rest of the states lies in shells that aren't named, such as most elements' outer s, or in no orbital, as between the atoms. At the Fermi level it is so large that the named shells are a poor description. Most metals' empty p shells aren't projected on, so their neighbours' counts and shares take in part of that weight."]}, "run_times": {"this_property": ["Our DFT code, r²SCAN single point with density of states (16 atoms, 192 k-points, 1,350-point k-mesh for the density of states, spin-polarised): 39 s on 16 vCPUs (AMD EPYC)."]}}